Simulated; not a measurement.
{"formula": "K2Tc3Se6", "space_group": "C2/c", "property": "effective masses", "method": {"name": "r²SCAN without spin–orbit coupling or phonons, as the bare bands' conductivity masses, averaged over each edge's carriers at 300 K", "program": "The DFT code and BoltzTraP2 26.3.1"}, "notes": ["A carrier's mass is the harmonic mean over directions.", "The distance to the next band is the least at one k-point, among the states within 0.1 eV of the edge.", "A density-of-states mass gives the effective density of states at 300 K, and can lie under the conductivity mass where a band isn't parabolic.", "Values are capped at 50 mₑ. A heavier mass is only rough, and the interpolation's noise can make it far too light.", "Coordinates of k are in the reciprocal axes of the conventional cell.", "The remaining notes are on the crystal's structure and ground state.", "The gap in r²SCAN is typically 20 to 30% too narrow, by our tests."], "caution": "Some of these results are doubtful; see the notes after them.", "structure": {"cell": {"a": 17.269, "b": 10.133, "c": 12.394, "beta": 91.58}, "sites": [["K", "4e", 0, 0.1065, 0.25], ["K", "4e", 0, 0.7189, 0.25], ["K", "8f", 0.1143, 0.2608, 0.018], ["Tc", "8f", 0.1601, 0.3438, 0.474], ["Tc", "8f", 0.2085, 0.179, 0.6244], ["Tc", "8f", 0.2096, 0.1102, 0.4189], ["Se", "8f", 0.0317, 0.4664, 0.4187], ["Se", "8f", 0.0837, 0.137, 0.5179], ["Se", "8f", 0.1476, 0.0864, 0.8038], ["Se", "8f", 0.163, 0.4083, 0.6683], ["Se", "8f", 0.1653, 0.2761, 0.2798], ["Se", "8f", 0.2433, 0.4589, 0.9318]], "relaxed_in": "r²SCAN", "starting_structure": "a calculated one from the Materials Project"}, "values": {"electron_mass_mₑ": "over 50", "electron_masses_by_direction_mₑ": {"at 8° from [10−1]": "over 50", "at 10° from [101]": "over 50", "along b": "over 50"}, "electron_density_of_states_mass_mₑ": 24, "effective_density_of_conduction_states_at_300_K_per_cm3": 2.9e+21, "conduction_bottom_at": "zone-boundary point k = (1, 0, 0)", "distance_to_the_next_conduction_band_eV": 0.0, "hole_mass_mₑ": 1.9, "hole_masses_by_direction_mₑ": {"along b": 0.73, "along c": 5.5, "along a": "over 50"}, "hole_density_of_states_mass_mₑ": 3.4, "effective_density_of_valence_states_at_300_K_per_cm3": 1.6e+20, "valence_top_at": "zone-boundary point k = (1, 0, 0)", "distance_to_the_next_valence_band_eV": 0.0}, "ground_state": {"method": "r²SCAN", "program": "dft", "energy_above_hull_meV_per_atom": 0, "magnetic_order": "none"}, "notes_on_the_results": {"notes": ["Electrons, whose edge lies at the zone-boundary point k = (1, 0, 0): 330 mₑ at 8° from [10−1], 400 at 10° from [101] and 990 along b, with a harmonic mean of 460. Their density-of-states mass, with all bands and valleys, is 23.7 mₑ. At the edge's own wavevector, the next band lies 0.01 eV higher. Among the states within 0.1 eV of the edge, that vertical distance falls to zero.", "Holes, whose edge lies at the zone-boundary point k = (1, 0, 0): 0.73 mₑ along b, 5.48 along c and 62 along a, with a harmonic mean of 1.92. Their density-of-states mass, with all bands and valleys, is 3.37 mₑ. At the edge's own wavevector, the next band lies 0.12 eV lower. Among the states within 0.1 eV of the edge, that vertical distance falls to zero."], "on_the_method": {"known_error": "We have no test on bands as narrow as its electrons', whose masses depend strongly on the functional, and whose real carriers often hop as small polarons, while in our tests the holes' masses of nine semiconductors were 13% off HSE06's."}}, "run_times": {"this_property": ["r²SCAN single point with band energies, 6 runs (44 atoms, 16 k-points): from 15 s (bands at 1 k-point) to 8.7 min (bands at 320 k-points) on 16 vCPUs (Intel Xeon), summing to 25 min.", "BoltzTraP2, band interpolation and Boltzmann transport (44 atoms, 18 bands, 334 irreducible k-points): 4 s on 4 vCPUs (AMD EPYC).", "Together these used 6.6 vCPU-hours."]}}